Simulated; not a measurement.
{"formula": "MnPdAs6", "space_group": "C2/m", "property": "electric field gradients and quadrupole couplings", "method": {"name": "r²SCAN", "program": "dft", "known_error": "In our tests on 74 crystals, none a known magnet or with a U, 83 quadrupole couplings lay typically 10% from the measured ones, but small ones can be far off, and in four salts with nearly degenerate d orbitals Fe's Mössbauer splittings were mostly 1.6 to 3 times too large."}, "notes": ["The gradients are for atoms at rest. Vzz is the tensor's principal value of largest size. A coupling is the size of eQVzz/h, for the isotope's tabulated quadrupole moment Q (Stone, IAEA, INDC(NDS)-0833, 2021). A site's number counts its element's sites in the structure's order.", "The gradients are those of the magnetic state, whose order, uneven filling of the orbitals or slight distortion can give a site a gradient or an asymmetry that the structure's symmetry forbids. Where it makes a site's atoms differ, the largest is given. An NQR line leaves out the hyperfine field of that order, which would split it.", "The remaining notes are on the crystal's structure and ground state.", "r²SCAN can give a metal moments that are too large, or that the real one lacks, and can choose the wrong order."], "caution": "Some of these results are doubtful; see the notes after them.", "structure": {"cell": {"a": 12.153, "b": 8.597, "c": 8.597, "beta": 134.93}, "sites": [["Mn", "4e", 0.25, 0.25, 0], ["Pd", "4f", 0.25, 0.25, 0.5], ["As", "4i", 0.1459, 0, 0.2888], ["As", "4i", 0.1522, 0, 0.0057], ["As", "8j", 0.0046, 0.3554, 0.8552], ["As", "8j", 0.1447, 0.149, 0.6494]], "relaxed_in": "r²SCAN", "starting_structure": "a guess, made by putting other elements into another crystal's structure, and relaxing or resizing it with learned potentials"}, "values": {"sites": {"Mn": {"Vzz_1e21_V_per_m2": 1.18, "asymmetry": 0.4, "isotope": "55Mn", "quadrupole_coupling_size_MHz": 9.38, "highest_NQR_line_MHz": 2.73}, "Pd": {"Vzz_1e21_V_per_m2": null}, "As1": {"Vzz_1e21_V_per_m2": -8.75, "asymmetry": 0.98, "isotope": "75As", "quadrupole_coupling_size_MHz": 65.8, "highest_NQR_line_MHz": 37.8}, "As2": {"Vzz_1e21_V_per_m2": -15.6, "asymmetry": 0.5, "Vzz_axis": "along b", "isotope": "75As", "quadrupole_coupling_size_MHz": 118, "highest_NQR_line_MHz": 61.3}, "As3": {"Vzz_1e21_V_per_m2": -13.2, "asymmetry": 0.58, "Vzz_axis": "at 16° to its shortest bond (to Mn)", "isotope": "75As", "quadrupole_coupling_size_MHz": 99.0, "highest_NQR_line_MHz": 52.2}, "As4": {"Vzz_1e21_V_per_m2": -12.9, "asymmetry": 0.64, "Vzz_axis": "at 18° to its shortest bond (to Mn)", "isotope": "75As", "quadrupole_coupling_size_MHz": 96.8, "highest_NQR_line_MHz": 51.6}}}, "ground_state": {"method": "r²SCAN", "program": "dft", "energy_above_hull_meV_per_atom": 35, "magnetic_order": "antiferromagnetic"}, "notes_on_the_results": {"notes": ["In 10²¹ V/m², Vzz comes out as −0.82 (asymmetry 0.70) at Pd. That isn't given as a value, since it's what is left of large parts that cancel, on which our codes have disagreed.", "By Löwdin's projections, As2's p orbital along the axis of Vzz holds 1.34 electrons, and the two across it 1.08 each on average; As3's p orbital along the axis of Vzz holds 1.28 electrons, and the two across it 1.06 each on average; As4's p orbital along the axis of Vzz holds 1.28 electrons, and the two across it 1.06 each on average. These counts move charge from anions to cations, so they compare only between sites with like neighbours, and to about 0.03 electron. In our tests such counts followed large changes of a gradient, but not always those of about 10%.", "At Mn, a coarser mesh of k-points may change the gradient by up to a quarter, or by 0.04 × 10²¹ V/m² where it is small.", "Where the asymmetry is near 1, Vzz's sign and axis say little."]}, "run_times": {"this_property": ["r²SCAN single point with electric field gradients, 2 runs (16 atoms, spin-polarised): 3.0 min (256 k-points) and 7.8 min (648 k-points) on 16 vCPUs.", "r²SCAN single point (16 atoms, 256 k-points, spin-polarised): 3.3 min on 16 vCPUs (AMD EPYC).", "Together these used 3.7 vCPU-hours."]}}